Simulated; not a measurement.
{"formula": "HfCo", "space_group": "Pm-3m", "property": "relaxed structure and ground state", "method": {"name": "optB86b-vdW", "program": "VASP 6.6.1", "in_general": "The crystal is relaxed with density functional theory in VASP, a plane-wave PAW code, using optB86b-vdW, a nonlocal van der Waals functional, with spin. DFT starts from a learned potential's guess (PET-MAD or PET-OMat) where that lies near the starting structure, and from the starting structure too where the guess goes far. A few collinear magnetic orders are tried wherever a moment survives, and the relaxation keeps the starting symmetry unless such an order lowers it. All this is at 0 K, for perfectly ordered crystals, without zero-point energy, spin–orbit coupling or a Hubbard U. VASP gives the energies, forces and stresses, and our own optimiser moves the atoms and the cell, with the stress corrected for the finite cutoff."}, "structure": {"cell": {"a": 3.122}, "sites": [["Hf", "1a", 0, 0, 0], ["Co", "1b", 0.5, 0.5, 0.5]], "relaxed_in": "optB86b-vdW", "starting_structure": "a measured one from the Crystallography Open Database", "before_relaxation": {"space_group": "Pm-3m", "cell": {"a": 3.164}, "sites": [["Hf", "1a", 0, 0, 0], ["Co", "1b", 0.5, 0.5, 0.5]]}}, "values": {"volume_Å3_per_atom": 15.22, "density_g_per_cm3": 12.96, "formation_energy_eV_per_atom": -0.398, "band_gap_eV": 0.0, "magnetic_order": "none"}, "measured": ["Measured at an unlisted temperature: a = 3.164 Å (Journal of the Less-Common Metals 64, 277, 1979; COD 1525530). The relaxed volume is 3.9% smaller."], "notes_on_the_results": {"notes": ["Relaxed HfCo: space group Pm-3m, 2 atoms in the primitive cell, 15.22 Å³ per atom, 12.96 g/cm³", "Neighbours: Hf has 8 Co at 2.70 Å and 6 Hf at 3.12 Å. Co has 8 Hf at 2.70 Å and 6 Co at 3.12 Å.", "Formation energy: −0.398 eV per atom, from hcp Hf (space group P6_3/mmc) and ferromagnetic hcp Co (space group P6_3/mmc).", "Magnetism: no moments.", "No state is clearly lower than this one, of those found from five collinear starts. On the structure relaxed from parallel spins, rougher runs with fewer k-points give the states these energies in meV per Co, by the share of Co–Co pairs that are opposed: parallel (0.9 μB on Co), −4.7; 1/3 at 3.12 Å (0.3 μB on Co), −3.9; all at 3.12 Å (0.4 μB on Co), −2.0; no moments, 0. With each relaxed and with the full k-points, the lowest of them lies 0.1 meV per Co below this state, which is too little to count.", "Band gap (optB86b-vdW): none, so it is a metal. The density of states at the Fermi level, averaged over about 0.1 eV, is 1.07 per eV per atom."]}, "run_times": {"this_calculation": ["VASP, optB86b-vdW single point, 10 runs (light settings): from 15 s (2 atoms, 12×12×12 k-mesh) to 1.9 min (4 atoms, 864 k-points, spin-polarised) on 16 vCPUs, summing to 8.0 min.", "The learned potential PET-OMat, finite-difference Hessian to precondition DFT's relaxation, 7 runs: from 5 s to 8 s (both of those: 2 atoms) on 4 vCPUs (AMD EPYC), summing to 47 s.", "VASP, optB86b-vdW relaxation, 7 runs: from 93 s (2 atoms, 1,458 k-points, spin-polarised, 4 steps) to 16 min (4 atoms, 1,728 k-points, spin-polarised, 3 steps) on 16 vCPUs, summing to 34 min.", "VASP, optB86b-vdW single point with band energies (2 atoms, 1,458 k-points, bands at 140 k-points): 24 s on 16 vCPUs (Intel Xeon).", "Together these used 11 vCPU-hours."]}}